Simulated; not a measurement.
{"formula": "LaPd2AlSn", "space_group": "P4/nmm", "property": "plasma frequency and Fermi velocity", "method": {"name": "r²SCAN", "program": "The DFT code and BoltzTraP2 26.3.1", "known_error": "In our tests on 28 metals, its plasma frequencies missed the measured ones by 13% in the median and were mostly too high, most of all in the magnets Fe and FeSn, at 1.7 and 2.6 times the measured."}, "notes": ["BoltzTraP2 interpolated the bands from 1560 irreducible k-points. The sums over the Fermi surface are at 300 K, without spin–orbit coupling. The plasma frequency is Drude's, unscreened. All electrons are taken to have one mean free path λ, which isn't calculated. Correlations that make electrons heavier are left out."], "structure": {"origin_choice": 2, "cell": {"a": 4.563, "c": 10.176}, "sites": [["La", "2c", 0.25, 0.25, 0.2403], ["Pd", "2a", 0.75, 0.25, 0], ["Pd", "2c", 0.25, 0.25, 0.6487], ["Al", "2c", 0.25, 0.25, 0.8911], ["Sn", "2b", 0.75, 0.25, 0.5]], "relaxed_in": "r²SCAN", "starting_structure": "a calculated one from the Open Quantum Materials Database"}, "values": {"plasma_frequency_eV": 4.26, "rms_fermi_velocity_1e5_m_per_s": 4.92, "resistivity_times_mean_free_path_1e-16_ohm_m2": 15.6, "lowest_plasma_frequency_eV": 2.47, "highest_plasma_frequency_eV": 4.91, "resistivity_times_mean_free_path_along_best_axis_1e-16_ohm_m2": 11.7, "resistivity_times_mean_free_path_along_worst_axis_1e-16_ohm_m2": 46.3}, "ground_state": {"method": "r²SCAN", "program": "dft", "energy_above_hull_meV_per_atom": 95, "magnetic_order": "none"}, "notes_on_the_results": {"notes": ["The plasma frequency is 4.91 eV in the ab plane and 2.47 along c, with a root mean square of 4.26. On their own k-mesh, these sums have 0.61 states per eV and atom at the Fermi level.", "The resistivity times λ is 11.7 × 10⁻¹⁶ Ω m² in the ab plane and 46.3 along c, with a harmonic mean of 15.6."]}, "run_times": {"this_property": ["r²SCAN single point with band energies (10 atoms, 216 k-points, bands at 50 k-points): 30 s on 4 vCPUs (Intel Xeon).", "r²SCAN single point with band energies, 9 runs (10 atoms, 216 k-points): from 10 s (bands at 105 k-points) to 40 s (bands at 780 k-points) on 16 vCPUs, summing to 3.8 min.", "BoltzTraP2, band interpolation and Boltzmann transport, 5 runs (10 atoms, 8 bands): from 6 s (50 irreducible k-points) to 27 s (1,560 irreducible k-points) on 4 vCPUs, summing to 57 s.", "Together these used 67 vCPU-minutes."]}}